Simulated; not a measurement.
{"formula": "Cd2ZnO3", "space_group": "Imm2", "property": "Raman spectrum", "method": {"name": "harmonic modes at Γ, from force constants, Born charges and Raman tensors by perturbation theory in r²SCAN, with Placzek's formula for a powder's areas at 532 nm and 300 K, off resonance", "program": "The DFT code, with our own scripts for the modes, their symmetries and their areas", "known_error": "In our tests on 40 insulators, half of 110 measured Raman lines were met within 1.4%, and nine in ten within 7%."}, "notes": ["Strongest means of largest area. Widths aren't calculated, and a narrow line may stand taller.", "Only a few kinds of bond are examined in naming a mode's motion, so it may also stretch others.", "Polar modes are given at their transverse frequencies, with only the Raman area that is scattered within about 15 cm⁻¹ of those. Their longitudinal and oblique waves scatter at other frequencies, and are left out of the lines, the total and the shares.", "Stability away from Γ wasn't calculated.", "The remaining notes are on the crystal's structure and ground state.", "The gap of an oxide of Zn, Cd, In or tetravalent Sn in r²SCAN is often half the real one."], "caution": "Some of these results are doubtful; see the notes after them.", "structure": {"cell": {"a": 3.42, "b": 10.414, "c": 4.924}, "sites": [["Cd", "4d", 0, 0.3369, 0], ["Zn", "2a", 0, 0, 0.0044], ["O", "2b", 0, 0.5, 0.7157], ["O", "4d", 0, 0.1548, 0.7773]], "relaxed_in": "r²SCAN", "starting_structure": "a calculated one from the Alexandria database"}, "values": {"lines_allowed_by_symmetry": 15, "strongest_line_cm-1": null, "strongest_line_percent_of_area": null, "strongest_line_efficiency_1e-9_per_cm_per_sr": null, "total_efficiency_1e-9_per_cm_per_sr": null, "lines": [{"frequency_cm-1": 61, "symmetry": "A2", "area_percent_of_strongest": null, "kinetic_energy_and_motion": "Cd 92%"}, {"frequency_cm-1": 92, "symmetry": "B1", "area_percent_of_strongest": null, "kinetic_energy_and_motion": "Zn 65%, Cd 24%"}, {"frequency_cm-1": 119, "symmetry": "A1", "area_percent_of_strongest": null, "kinetic_energy_and_motion": "Cd 82%"}, {"frequency_cm-1": 125, "symmetry": "B2", "area_percent_of_strongest": null, "kinetic_energy_and_motion": "Cd 78%, Zn 16%"}, {"frequency_cm-1": 198, "symmetry": "B2", "area_percent_of_strongest": null, "kinetic_energy_and_motion": "Zn 50%, Cd 46%"}, {"frequency_cm-1": 199, "symmetry": "A1", "area_percent_of_strongest": null, "kinetic_energy_and_motion": "Zn 59%, Cd 39%"}, {"frequency_cm-1": 338, "symmetry": "B1", "area_percent_of_strongest": null, "kinetic_energy_and_motion": "O 85%"}, {"frequency_cm-1": 357, "symmetry": "A1", "area_percent_of_strongest": null, "kinetic_energy_and_motion": "O 85%"}, {"frequency_cm-1": 359, "symmetry": "B2", "area_percent_of_strongest": null, "kinetic_energy_and_motion": "O 84%"}, {"frequency_cm-1": 384, "symmetry": "A2", "area_percent_of_strongest": null, "kinetic_energy_and_motion": "O 92%"}, {"frequency_cm-1": 407, "symmetry": "B1", "area_percent_of_strongest": null, "kinetic_energy_and_motion": "O 90%; stretches Zn–O"}, {"frequency_cm-1": 445, "symmetry": "A1", "area_percent_of_strongest": null, "kinetic_energy_and_motion": "O 95%"}, {"frequency_cm-1": 446, "symmetry": "B2", "area_percent_of_strongest": null, "kinetic_energy_and_motion": "O 99%"}, {"frequency_cm-1": 480, "symmetry": "B2", "area_percent_of_strongest": null, "kinetic_energy_and_motion": "O 93%; stretches Zn–O"}, {"frequency_cm-1": 516, "symmetry": "A1", "area_percent_of_strongest": null, "kinetic_energy_and_motion": "O 98%; stretches Zn–O"}], "optical_modes_by_where_symmetry_allows_them": {"Raman": "2A2", "Raman and infrared": "5A1 + 3B1 + 5B2"}, "mean_electronic_permittivity": null}, "ground_state": {"method": "r²SCAN", "program": "dft", "energy_above_hull_meV_per_atom": 77, "magnetic_order": "none"}, "notes_on_the_results": {"notes": ["In r²SCAN the crystal has almost no gap, so any laser would be in resonance.", "In r²SCAN the least direct gap is only 0.23 eV, under our limit of 0.3 eV, below which the response to a field may not be converged.", "In r²SCAN the least direct gap is only 0.23 eV, under our limit of 0.7 eV, below which a response of third order depends strongly on the gap, and may not be converged. So the lines' areas, the permittivity and any longitudinal frequency are unsettled, and nothing that rests on them counts as a value.", "By the unsettled areas, the line of largest area, at 516 cm⁻¹ and of symmetry A1, has an efficiency of 13903 × 10⁻⁹ per cm and steradian, and 52% of the area of all the transverse lines. Together, they have 26843 × 10⁻⁹ per cm and steradian.", "In the vibration at 516 cm⁻¹, with the largest move of an atom taken as 0.1 Å, the first-order changes of length include +0.03 to +0.10 Å for Zn–O (1.96 to 2.00 Å long, and changing most at 1.96) and −0.05 to −0.03 Å for Cd–O (2.19 to 2.20 Å long).", "With a least direct gap of only 0.23 eV in r²SCAN, the Raman strengths are rough, and in our test a gap of 1.2 eV gave ZnO the wrong strongest line. They grow fast as a gap narrows, so any error in the gap shows in them, and a laser of 2.33 eV that is near the real gap, or above it, gives other strengths, by resonance."]}, "run_times": {"this_property": ["r²SCAN DFPT Γ-point phonons with their ground state (6 atoms, 480 k-points): 31 s on 16 vCPUs (AMD EPYC).", "r²SCAN DFPT Γ-point phonons, permittivity and Born charges with their ground state (6 atoms, 480 k-points, 2,592-point k-mesh for the density and further k-points of its own for the field's response): 74 s on 16 vCPUs (AMD EPYC).", "r²SCAN DFPT Raman tensors and χ⁽²⁾ with their ground state (6 atoms, 7×7×7 k-mesh, 13×13×13 k-mesh for the density and further k-points of its own for the field's response): 4.2 min on 16 vCPUs (AMD EPYC).", "Together these used 95 vCPU-minutes."]}}